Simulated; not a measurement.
{"fragment": "SiCl2", "formula": "SiCl2", "covered_by": "O*, 12 in the cell, or 10.8 a nm²", "face": "CoSi₂(111)", "about": "Part of a network of reactions for the thermal atomic layer deposition of CoSi2 on itself. The slab was cut from the crystal at rev-vdW-DF2's lattice (a = 5.349 Å), and is 10.7 Å thick, with its lowest 50% of atoms held and Si outermost. In rev-vdW-DF2 it had the lowest surface energy of 18 endings of 9 low-index faces that aren't polar, each in its smallest cell, at chemical potentials midway between those of the film's equilibria with its two neighbouring solids. In rev-vdW-DF2's tests of this slab with Cl, CO and an adatom, a finer k-mesh than the energies' moved an energy of adsorption by up to 0.02 eV (1.6%), a wider cell (where the site was the same) by 0.01 eV (1.2%), and more held layers by 0.09 eV (7.5%), where the percentages are of those energies' mean size.", "method": "Plane-wave PAW DFT in our DFT code. rev-vdW-DF2 made the structures and vibrations, from starts that learned potentials proposed, and r²SCAN+rVV10, optB88-vdW and RPBE are single points on those structures. optB88-vdW is close kin to rev-vdW-DF2, so their agreement shows little. RPBE has no dispersion, so it binds large fragments too weakly, to the slab and to each other. A star marks what is adsorbed. Energies are electronic, with no zero-point energy unless they say so. PET-MAD ran with D3 dispersion. The slab is Co36Si72, with its lowest 54 atoms held, in a cell of 1.12 nm² by 27.5 Å, with a dipole correction. Its k-mesh is 2×2 shifted for structures and 3×3 shifted for energies, which are extrapolated from a Gaussian smearing of 0.2 eV. Each energy had a search for lower electronic states. rev-vdW-DF2's also tested for a magnet, and the other methods have spin only where it found one. In a bond or a structure the slab's atoms are marked (s) and the layer's (l), and z is from the slab's highest atom under the layer alone. Atoms count as bonded within 1.22 times the sum of their covalent radii plus 0.1 Å, and hollows of different stacking aren't told apart. Wavenumbers are with the slab held still, so by the reduced mass the stretch of a bond to one of its atoms is too low, by up to about half where that atom is much the lighter. The layer is held still too, so the stretch of a heavy atom's bond to one of its light atoms can be several times too low. The layer's copies are spectators, and whatever the equation names is added to them. Every structure has that same count, which stay whole on the slab but are arranged anew, and its energy is taken against the layer alone, as its own search arranged it, which needn't be the lowest way. What is added can squeeze the spectators into the rest of a small cell, which can cost more than on a wide face at this coverage. Only a metal atom that is added, bare or in a complex, may bond to spectators, and not if one of its ligands is their like. Any other bond to one counts as another species, and so as another step. Whether such a layer would form, or last at a process's temperature, isn't tested here.", "the_layer_alone_in_rev-vdW-DF2": {"copies_by_their_bonds": {"O to 1 Co and 1 Si": 4, "O to 2 Si": 4, "O to 2 Co and 1 Si": 2, "O to 1 Co and 2 Si": 2}, "copies_under_a_slab_atom": 1, "it_rebuilds_the_face": "It moves atoms of the slab by up to about 1.7 Å."}, "known_errors": ["Against 9 binding energies of H, O and small molecules on Ru, Rh and Ir, derived from measurements, the mean absolute error was 0.33 eV (29% of the mean size) in rev-vdW-DF2, 0.49 (43%) in r²SCAN+rVV10, 0.33 (29%) in optB88-vdW and 0.29 (25%) in RPBE. In rev-vdW-DF2, all of them were too strong. RPBE's error is mostly that of NH₃ and two alkanes, which it binds too weakly or not at all. In rev-vdW-DF2, 7 differences between them of over 0.2 eV (0.61 on average) were 25% off, and 100% had the right sign. So rev-vdW-DF2 missed our pass mark (0.2 eV and 25%, with differences under 50% off and 85% right in sign). Trends between faces are barely tested. No measured case had a halogen, a precursor or a large ligand, or was on Mo or a compound.", "That check is of clean faces. Among spectators only two values were checked, water's binding among O on Ru and CO's barrier to burning among O on Rh (with 0.44 of a layer, against the measured 0.5), and the mean absolute error was 0.18 eV (20% of the mean size) in rev-vdW-DF2, 0.33 (37%) in r²SCAN+rVV10, 0.18 (21%) in optB88-vdW and 0.27 (30%) in RPBE. These are too few for a pass.", "A lower arrangement may exist. A fragment that is no step's reactant has seldom had such a start.", "Of 161 random states and tops on covered faces, a search twice as long from another seed found one lower by over 0.1 eV for 29 (18%), by 1.12 eV at most, and only a higher one for 25. It found one for 1 of the 2 that had none.", "In 14 random cases with no spin in the narrower cells, VASP's r²SCAN+rVV10 gave the saddles' heights over their two ends within 0.008 eV of this program's on average (1.0% of their mean size), and 0.04 eV at worst."], "search": "The learned potential PET-MAD relaxed 56 starts, and then 48 changes to the lowest. Some were set aside, as it bonded to a spectator (29 starts); one of the slab's atoms left its site (7 starts); two spectators came within bonding distance (3 starts); it broke up (1 start). Another learned potential relaxed the lowest again. DFT relaxed 3 of the proposed structures.", "reaction": "SiCl2(g) → SiCl2*", "its_energy_eV": {"clean": {"rev-vdW-DF2": -2.25, "r²SCAN+rVV10": -2.75, "optB88-vdW": -2.19, "RPBE": -1.6}}, "in_rev-vdW-DF2": {"bonded": "Cl to 1 Si; Si to 1 Co and 2 Si", "bonded_on_the_clean_face": "Si to 1 Co and 1 Si", "bonds_to_the_slab_Å": {"Cl1–Si(s)": [2.21], "Si2–Co(s)": [2.21], "Si2–Si(s)": [2.39, 2.88]}, "own_bonds_Å": {"Cl1–Si2": 2.51, "Si2–Cl3": 2.08}, "bader_charge_e": -0.26, "bader_charges_e": {"Cl1": -0.67, "Si2": 1.11, "Cl3": -0.7}, "work_function_eV": {"the_layer_alone": 5.65, "with_it": 5.67}, "to_the_nearest_spectators_Å": ["Cl1–O(l) 2.98", "Si2–O(l) 3.00", "Cl1–O(l) 3.02"], "structure_Å": "Cl1 0.00 0.00 1.36; Si2 -0.61 -2.14 0.20; Cl3 -1.50 -2.90 1.91; Si(s) 1.00 1.12 -0.28; Co(s) -1.74 -1.84 -1.67; Si(s) 1.60 -3.01 -0.07; Si(s) -2.56 -0.16 -0.56; O(l) 2.27 0.10 -0.58; O(l) 1.11 -4.60 0.18; O(l) 1.65 2.41 0.59"}, "doubts": ["Some of these results are doubtful; see the notes after them."], "notes_on_the_results": {"doubts": ["SiCl2*, with the layer, moves an atom of the slab by about 2.04 Å, so it doesn't simply lie on the face as that was cut.", "In rev-vdW-DF2 1 of 3 starts of SiCl2* didn't stay as they were. The lowest of those moved an atom of the surface by 3.1 Å, 2.18 eV below the given state, which may be short-lived."]}, "run_times": ["a search for a fragment's layers with the learned potential PET-MAD (126 atoms): 4,763 s on 16 vCPUs (AMD EPYC).", "anneals by molecular dynamics, and relaxations with a learned potential, and not DFT (120 atoms): 95 s on one shared H100.", "relaxations with a learned potential, and not DFT, 2 runs (120 to 123 atoms): 2 to 3 s each on one shared H100.", "rev-vdW-DF2 relaxation of a slab in our DFT code, 8 runs (120 to 123 atoms): 89 to 855 s each on 16 vCPUs (AMD EPYC, Intel Xeon).", "rev-vdW-DF2 single point on a slab in our DFT code, with a search for lower electronic states, 6 runs (120 to 123 atoms): 29 to 539 s each on 16 vCPUs (AMD EPYC, Intel Xeon).", "a search for a fragment's poses with the learned potential PET-MAD (111 atoms): 645 s on 16 vCPUs (AMD EPYC).", "a search for a fragment's poses among spectators with the learned potential PET-MAD (123 atoms): 968 s on 16 vCPUs (AMD EPYC).", "r²SCAN+rVV10 single point on a slab in our DFT code, with a search for lower electronic states, 3 runs (120 to 123 atoms): 146 to 215 s each on 16 vCPUs (AMD EPYC).", "optB88-vdW single point on a slab in our DFT code, with a search for lower electronic states, 3 runs (120 to 123 atoms): 49 to 107 s each on 16 vCPUs (AMD EPYC, Intel Xeon).", "RPBE single point on a slab in our DFT code, with a search for lower electronic states, 3 runs (120 to 123 atoms): 56 to 126 s each on 16 vCPUs (AMD EPYC, Intel Xeon).", "rev-vdW-DF2 force constants of an adsorbate by finite differences in our DFT code (123 atoms): 302 s on 16 vCPUs (AMD EPYC)."]}